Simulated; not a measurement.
{"formula": "Cu2HgGeTe2Se2", "space_group": "C2", "property": "band gap", "method": {"name": "HSE06, without phonons or spin–orbit coupling, but for the values that name the coupling", "program": "dft", "known_error": "In our tests on 80 compounds of Cu or Ag, HSE06 missed the measured gap by 0.35 eV on average, and was usually too narrow."}, "notes": ["The change that spin–orbit coupling makes to the gap is from HSE06 made self-consistent with it.", "The remaining notes are on the crystal's structure and ground state.", "r²SCAN+rVV10 puts Cu's and Ag's filled d levels too high, so such a compound's gap is typically 0.6 to 1.1 eV too narrow, and can close."], "caution": "Some of these results are doubtful; see the notes after them.", "values": {"band_gap_eV": 0.43, "gap_type": "direct", "valence_top_at": "Γ", "conduction_bottom_at": "Γ", "least_direct_gap_eV": 0.43, "band_gap_with_spin_orbit_eV": 0.31, "least_direct_gap_with_spin_orbit_eV": 0.31}, "structure": {"cell": {"a": 12.835, "b": 5.966, "c": 5.948, "beta": 116.71}, "sites": [["Cu", "4c", 0.25, 0, 0.2776], ["Hg", "2a", 0, 0.5038, 0], ["Ge", "2b", 0, 0.0314, 0.5], ["Te", "4c", 0.1417, 0.7775, 0.87], ["Se", "4c", 0.134, 0.2428, 0.3974]], "relaxed_in": "r²SCAN+rVV10", "starting_structure": "a calculated one from the Open Quantum Materials Database"}, "ground_state": {"method": "r²SCAN+rVV10", "program": "dft", "energy_above_hull_meV_per_atom": 21, "band_gap_eV": 0.0, "band_gap_with_spin_orbit_eV": 0.0, "magnetic_order": "none"}, "notes_on_the_results": {"notes": ["In so narrow a gap the coupling may have inverted the bands, which this calculation doesn't check."]}, "run_times": {"this_property": ["HSE06 single point with band energies, 4 runs (8 atoms): from 85 s (48 k-points, bands at 2 k-points) to 2.3 min (75 k-points, bands at 5 k-points) on 16 vCPUs (AMD EPYC), summing to 7.7 min.", "HSE06 single point, 2 runs (8 atoms): 62 s (48 k-points) and 86 s (75 k-points) on 16 vCPUs.", "HSE06+SOC single point with band energies, 3 runs (8 atoms, 48 k-points): from 4.0 min (bands at 2 k-points) to 6.0 min (bands at 5 k-points) on 32 vCPUs (AMD EPYC), summing to 15 min.", "Together these used 11 vCPU-hours."]}}